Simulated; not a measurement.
{"material": "amorphous Co₃₅Fe₂₇B₂₄Si₁₄", "nominal_atomic_percent": {"B": 24.0, "Co": 35.0, "Fe": 27.0, "Si": 14.0}, "how_its_cells_were_made": "The learned potential PET-OMat-S 1.0 cooled 4 melts of about 100 atoms (starting temperature 2400 to 2700 K) at 66 to 74 K/ps, with its pressure corrected to DFT's, to 45% of their starting temperature, and then to 300 K in a few ps. VASP, in r²SCAN at one k-point, with collinear spin from a ferromagnetic start, then relaxed each glass's atoms and volume at 0 K. So fast a quench leaves more disorder than a real glass has, and the composition may really crystallise or unmix.", "cell": "Number 1 of 4. One cell's values scatter about the glass's.", "atoms_in_the_cell": {"B": 24, "Co": 34, "Fe": 27, "Si": 14}, "structure": {"method": "A learned potential's quench, relaxed in r²SCAN by VASP.", "cubic_cell_side_angstrom": 9.918, "positions_angstrom": {"B": [[4.06, 6.88, 9.16], [0.61, 3.5, 3.18], [9.76, 9.68, 4.66], [7.87, 3.4, 5.65], [5.34, 7.97, 8.68], [6.62, 0.7, 8.13], [3.1, 8.85, 1.2], [2.5, 7.01, 8.34], [3.68, 8.2, 5.58], [1.92, 1.93, 0.51], [9.62, 9.67, 1.53], [7.07, 4.06, 8.72], [9.78, 6.28, 2.87], [2.72, 1.27, 4.79], [0.47, 6.4, 1.09], [8.06, 8.88, 1.35], [0.6, 0.07, 3.0], [0.05, 8.57, 6.16], [6.03, 3.5, 6.15], [0.39, 1.72, 9.69], [5.03, 3.45, 4.62], [4.56, 2.77, 1.52], [6.51, 6.49, 0.71], [5.98, 1.12, 6.47]], "Co": [[5.2, 3.73, 8.0], [6.76, 8.38, 2.78], [4.3, 9.9, 4.81], [3.44, 8.87, 8.93], [1.63, 5.45, 2.77], [0.79, 6.05, 8.93], [2.48, 7.0, 0.52], [3.25, 5.2, 8.63], [3.49, 3.01, 9.77], [1.91, 7.94, 6.75], [1.11, 2.99, 6.32], [1.13, 3.51, 8.87], [8.28, 6.68, 1.56], [4.0, 4.61, 3.43], [7.36, 4.93, 6.98], [2.6, 0.4, 2.76], [8.63, 2.95, 3.74], [7.27, 8.02, 9.47], [1.48, 9.85, 0.55], [5.79, 9.81, 9.75], [7.31, 2.43, 7.4], [8.13, 8.45, 5.38], [2.91, 6.54, 4.76], [6.0, 6.06, 2.57], [7.04, 4.58, 0.71], [8.7, 3.07, 9.47], [4.9, 7.69, 0.86], [9.67, 8.11, 0.2], [4.26, 2.2, 5.96], [9.36, 6.75, 6.99], [5.83, 5.95, 8.84], [4.28, 1.98, 3.41], [0.93, 1.7, 4.16], [4.2, 7.04, 7.12]], "Fe": [[1.87, 9.08, 4.61], [9.28, 8.29, 3.05], [0.5, 6.95, 4.78], [6.5, 2.04, 4.73], [4.57, 1.31, 8.22], [8.34, 0.63, 9.88], [3.86, 0.89, 0.78], [8.63, 1.26, 5.6], [0.22, 1.86, 1.78], [6.19, 0.99, 2.02], [6.02, 3.46, 2.67], [5.69, 9.09, 7.01], [6.63, 4.77, 4.62], [2.08, 1.23, 8.42], [9.43, 4.81, 5.01], [4.63, 4.9, 0.88], [9.78, 4.38, 1.37], [8.31, 9.45, 7.64], [6.1, 2.4, 9.88], [1.72, 5.44, 6.68], [2.47, 3.03, 2.23], [0.89, 0.45, 6.4], [8.35, 5.89, 9.14], [1.57, 7.95, 2.49], [5.43, 7.1, 4.88], [8.35, 0.57, 3.17], [4.39, 4.94, 6.01]], "Si": [[2.06, 4.75, 0.62], [9.49, 4.39, 7.47], [2.1, 4.11, 4.6], [7.97, 4.79, 2.75], [4.65, 9.27, 2.64], [6.98, 7.17, 7.12], [7.86, 6.7, 4.14], [0.86, 8.98, 8.41], [6.51, 9.72, 4.63], [7.92, 2.52, 1.6], [2.99, 3.27, 7.48], [9.57, 1.76, 7.79], [3.72, 6.69, 2.58], [3.21, 0.0, 6.77]]}}, "density": {"method": "The volume that VASP's r²SCAN gave after the learned potential's quench.", "known_error": "Against 31 measured amorphous metals it was 3% high on average, and its root-mean-square error in a change was 9%.", "g_per_cm3": 7.09}}